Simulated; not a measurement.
{"formula": "CePm2PN5", "space_group": "I4/mcm", "property": "refractive index and optical absorption", "method": {"name": "r²SCAN by independent particles, moved to HSE06's gap, without excitons, local fields, phonons or spin–orbit coupling", "program": "our DFT code", "known_error": "We have no test with 4f electrons held in the core, and in our tests on 54 other crystals with direct gaps over 1.2 eV, it missed the refractive index measured below the gap by 3% on average."}, "notes": ["The onsets share the error of HSE06's gap. In our three tests on gaps that end in an empty f level, HSE06 without spin–orbit coupling lay 0 to 1.1 eV above the measured optical gap.", "Coordinates of k are in the reciprocal axes of the conventional cell.", "The remaining notes are on the crystal's structure and ground state.", "Pm is calculated as trivalent, with its 4f electrons held in the core, so their moment and levels are left out. Its PAW file is pslibrary's, regenerated with an added f projector that was set by agreement with VASP."], "caution": "The crystal's structure or ground state is in some doubt; see the notes after the results.", "values": {"refractive_index_at_long_wavelengths": 3.32, "electronic_permittivity": 11.1, "refractive_index_at_589_nm": 2.34, "birefringence_at_long_wavelengths": 0.092, "birefringence_at_589_nm": 0.001, "abbe_number": null, "onset_of_direct_absorption_at_1_per_μm_eV": 1.17, "onset_above_band_gap_eV": 0.13, "onset_of_direct_absorption_at_10_per_μm_eV": 1.38, "direct_absorption_at_589_nm_per_μm": 40, "efficiency_of_an_ideal_solar_cell_0.5_μm_thick_by_direct_absorption_percent": 28.1}, "structure": {"cell": {"a": 6.657, "c": 10.648}, "sites": [["Ce", "4a", 0, 0, 0.25], ["Pm", "8h", 0.1759, 0.6759, 0], ["P", "4b", 0, 0.5, 0.25], ["N", "4c", 0, 0, 0], ["N", "16l", 0.1372, 0.6372, 0.3447]], "relaxed_in": "r²SCAN", "starting_structure": "a calculated one from the Alexandria database"}, "ground_state": {"method": "r²SCAN", "program": "our DFT code", "energy_above_hull_meV_per_atom": 3, "magnetic_order_without_the_4f_moments_of_Pm": "none"}, "notes_on_the_results": {"notes": ["Every transition is moved up by 0.67 eV, which makes the least direct gap 1.16 eV, as in HSE06. The band gap in HSE06 is 1.03 eV, and without phonons nothing is absorbed between the two.", "The transition across r²SCAN's least direct gap, at the zone-boundary point k = (0.5, 0.5, 0), is weak: its Kane energy 2|p|²/m is 0.10 eV, as a mean over polarisations (0.15 across c and 0.00 along c). That is summed over the 2 transitions within about 0.03 eV of the lowest. No transition at that point up to 3.0 eV higher has a mean Kane energy of 1 eV.", "The polarisations' onsets lie close together: their spread, from where one reaches 1 per μm to where all do, is 0.04 eV.", "Up to 8 eV, the mean ε₂, smoothed by 0.1 eV, has peaks of 13 at 1.8 eV and 6.2 at 2.9 eV.", "Light of 589 nm lies above the direct gap, so the index there is the real part of a complex one, which we haven't tested and which can change fast with the wavelength. The mean index doesn't rise from 656 nm to 486, where it is 3.40 and 2.51, so it has no Abbe number.", "Sunlight (AM1.5G) offers 46.4 mA/cm² above the band gap of 1.03 eV, of which a film 500 nm thick on a mirror, with no reflection at its front, absorbs 41.2 by direct transitions. With only the radiative loss of a perfect absorber with that gap, a film's efficiency would be 28.1%. That is as uncertain as the absorption near the edge.", "The shift exceeds the gap that it corrects, so the strength of the absorption near the edge is uncertain. The 4f electrons of Pm are held in the core, so every transition from or to them is missing, and the real crystal can absorb light below these onsets. r²SCAN misplaces the f levels of Ce, so the transitions from or to them are unreliable.", "The remaining notes are on the crystal's structure and ground state.", "In r²SCAN, a gap as narrow as this crystal's is often half the real one, or less."]}, "run_times": {"this_property": ["Our DFT code, HSE06 single point with band energies (18 atoms, 75 k-points, bands at 4 k-points): 5.7 min on 16 vCPUs (Intel Xeon).", "Our DFT code, r²SCAN single point with independent-particle optics (18 atoms, 128 k-points, 160 bands, k·p interpolation between the k-points): 2.4 min on 4 vCPUs (Intel Xeon).", "Our DFT code, r²SCAN single point with independent-particle optics (18 atoms, 128 k-points, 1 k-point for the optics, 65 empty bands): 41 s on 4 vCPUs (Intel Xeon).", "Together these used 1.7 vCPU-hours."]}}